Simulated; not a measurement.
{"formula": "RuO2", "space_group": "Pa-3", "property": "magnetic ordering temperature, exchange couplings and magnons", "method": {"name": "r²SCAN linear response, with a classical Monte Carlo", "program": "The DFT code and UppASD 6.0.2"}, "notes": ["These values belong to the calculated collinear order, which may well not be the real one, and another order would have others.", "The spins are turned slightly, with all the electrons free to relax, and the energy is mapped on E = −Σ J e·e over pairs of unit vectors, so a positive J favours parallel spins.", "The Curie–Weiss temperature is much rougher than an ordering temperature, and can have the wrong sign where couplings compete.", "A coupling's neighbours are the number of such pairs that an atom of its first site has, on average.", "The remaining notes are on the crystal's structure and ground state.", "A real form can lie above another if it is made at high pressure or temperature. DFT can also misrank two forms, as r²SCAN puts rutile above anatase, and hcp Co above bcc.", "Without a U, r²SCAN can turn an insulating oxide or halide with moments into a metal.", "r²SCAN can give a metal moments that are too large, or that the real one lacks, and can choose the wrong order."], "caution": "Some of these results are doubtful; see the notes after them.", "structure": {"cell": {"a": 4.848}, "sites": [["Ru", "4a", 0, 0, 0], ["O", "8c", 0.3503, 0.3503, 0.3503]], "relaxed_in": "r²SCAN", "starting_structure": "a calculated one from the Materials Project"}, "values": {"neel_temperature_K": 139, "mean_field_temperature_K": 278, "curie_weiss_temperature_K": -744, "model_keeps_the_order": true, "magnon_bandwidth_meV": 374, "fastest_magnon_speed_km_per_s": 150, "slowest_magnon_speed_km_per_s": 52, "mean_spins_with_what_they_induce_μB": {"Ru": 0.84}, "chief_couplings": [{"pair": "Ru–Ru", "distance_Å": 3.43, "neighbours": 12, "spins": "67% opposed", "J_meV": -16.3}, {"pair": "Ru–Ru", "distance_Å": 4.85, "neighbours": 4, "spins": "parallel", "J_meV": -2.3}, {"pair": "Ru–Ru", "distance_Å": 4.85, "neighbours": 2, "spins": "parallel", "J_meV": -1.5}, {"pair": "Ru–Ru", "distance_Å": 5.94, "neighbours": 4, "spins": "parallel", "J_meV": 1.8}, {"pair": "Ru–Ru", "distance_Å": 5.94, "neighbours": 12, "spins": "67% opposed", "J_meV": -1.1}, {"pair": "Ru–Ru", "distance_Å": 5.94, "neighbours": 8, "spins": "opposed", "J_meV": 1.0}, {"pair": "Ru–Ru", "distance_Å": 6.86, "neighbours": 12, "spins": "parallel", "J_meV": {"from": -0.7, "to": 2.7}}]}, "ground_state": {"method": "r²SCAN", "program": "dft", "energy_above_hull_meV_per_atom": 74, "magnetic_order": "antiferromagnetic"}, "notes_on_the_results": {"notes": ["The state that began with all its spins parallel has lost its moments, and lies 5.9 meV per spin above this order in r²SCAN, which is far less than parallel spins do in the model. So its spins don't follow the model, and none of these values can be relied on.", "An oxide or a halide without a gap is often a false metal, whose couplings can be far from the real crystal's.", "In this calculation it is a metal.", "All of one atom's couplings add up to: Ru +87.5 meV. In such a sum each counts as positive where it favours this order. The model fades them out between 12 and 24 Å, and each sum is of the faded ones, though the chief couplings are given whole. Pairs that the crystal's symmetry relates have different couplings in this order, which no Heisenberg model on a rigid lattice would give. The couplings are therefore averaged for all but the magnons, and then add up to: Ru +71.8 meV. In the model, parallel spins lie 132 meV per spin above this order, with the structure held.", "In the model this order is stable against every small turn, so no spiral, canting or other order lies lower.", "Moments this small change their size as they turn, which the model leaves out, so the temperatures may be wrong by a factor of two or more. Couplings that oppose this order cancel 58% of those that favour it. The Monte Carlo's figure is sensitive to errors in that share.", "The magnons are from linear spin-wave theory without anisotropy. The higher magnons would be broadened by the electrons' spin flips. The model holds these small moments at a fixed size, so its magnons may be far off.", "The response is on a k-mesh of 864 points, with a smearing of 0.1 eV.", "A metal's distant couplings converge slowly. In our test on 142 metals of up to 16 atoms, by the force theorem, a k-mesh 1.5 times as fine, with the couplings faded out by 36 Å, changed the mean-field temperature by a median 1%. It changed those stiffnesses and magnon speeds that we would give as values by a median 3%, and one in ten by over 14%, and it reversed the order's stability against small turns in 9 of the metals.", "The remaining notes are on the crystal's structure and ground state.", "The crystal lies 74 meV per atom above another structure of this formula, a measured one (COD 9007541) in space group P4_2/mnm.", "The ground state leaves out spin–orbit coupling, which is strong on Ru, and can change or remove the moments, and with them the order and any gap."]}, "run_times": {"this_property": ["r²SCAN single point (12 atoms, 128 k-points, spin-polarised, light settings): 34 s on 4 vCPUs (AMD EPYC).", "r²SCAN single point with exchange couplings (12 atoms, 864 k-points, spin-polarised): 13 min on 8 vCPUs (Intel Xeon).", "UppASD, classical Heisenberg Monte Carlo temperature scan with the model's ground state and spin waves (4 spins and 4,080 couplings per cell, supercells of some thousands of spins): 6.9 min on 4 vCPUs (AMD EPYC).", "Together these used 2.2 vCPU-hours."]}}